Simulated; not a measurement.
{"material": "amorphous Y₀.₉Nb₀.₁O₀.₉₇N₀.₄₂ on GaN", "family": "amorphous insulators on GaN and silicon carbide", "design": {"channel": "GaN", "host": "Y", "guest": "Nb", "share": 0.1, "nitrogen": 0.3}, "what": "one periodic stack of amorphous Y₀.₉Nb₀.₁O₀.₉₇N₀.₄₂ and GaN(0001), with two interfaces", "formula": "Ga120Nb4Y38H18N140O46", "method": "Quenched from the melt with the learned potential PET-MAD, and partly relaxed in r²SCAN with the channel's inner planes held. The barriers use this stack's line-up, HSE06 edges for the channel, and dielectric-dependent PBE0 edges for the vibrating glass. The channel is two mirrored halves, whose backs are capped with hydrogen and face each other across a gap.", "check_against_measurements": {"summary": "Barriers for holes were compared with 18 photoemission values from three groups, mostly of simple oxides on GaN. A change of insulator within one group's values was 0.63 eV off, against 1.03 eV for predicting no change, but among the metal oxides alone it was hardly better than predicting no change. Barriers for electrons failed the same check (1.6 eV off, no better than no change), and oxynitrides, the interface's own dipole and the other properties are unchecked.", "properties": {"barrier for holes": {"bar": "missed, with an error in a change of 0.63 eV, where 0.5 was allowed and predicting no change gives 1.03", "least_change_taken_as_resolved": "0.65 eV"}}, "failed": {"barrier for electrons": "an error in a change of 1.63 eV, against a bar of 0.50 and 1.60 for predicting no change"}}, "known_limit": "Against 12 measured cases on GaN and SiC, ten of this method's conduction edges were within about 0.8 eV, as often high as low. MgO's was about 3 eV too low, and that of an oxide of Al and Ti 1.5 eV too high. So a change in the barrier for electrons between insulators was no better than predicting none.", "caveats": ["By our own rule, a cell is partly crystallised if its cations' strongest Bragg peak is over half a perfect crystal's. Glassy ones have 0.15 to 0.4 of it, and some lie between.", "The hybrid's gaps of these glasses can miss those of real films by about 2 eV either way. Silica's is 9.9 eV against a measured 8.9 (Afanas'ev and Stesmans, 2000), and MgO's barriers on GaN are 2.3 eV for holes and 0.1 for electrons, against a measured 1.2 and 2.8 (Supardan and colleagues, 2019)."], "quench_ps": 13.8, "partly_crystallised": false, "strongest_bragg_peak_of_the_cations": 0.354, "barriers_ev": {"electrons": 1.045, "holes": -0.232}, "r2scan_gap_at_one_k_point_ev": 1.746, "largest_force_left_ev_angstrom": 0.096, "structure_from_learned_potential": {"lattice_angstrom": [[9.567, 5.524, 0.0], [-9.567, 5.524, 0.0], [0.0, 0.0, 45.665]], "sites_fractional": [["Ga", 0.008, 0.5054, 0.6168], ["Ga", 0.1632, 0.8301, 0.6123], ["Ga", 0.0091, 0.9983, 0.6159], ["Ga", 0.1505, 0.3234, 0.6137], ["Ga", 0.3465, 0.6538, 0.6129], ["Ga", 0.3417, 0.182, 0.6143], ["Ga", 0.4894, 0.5136, 0.6159], ["Ga", 0.6771, 0.8465, 0.619], ["Ga", 0.4845, 0.988, 0.6171], ["Ga", 0.6679, 0.3322, 0.605], ["Ga", 0.8183, 0.6555, 0.6153], ["Ga", 0.8266, 0.1705, 0.6165], ["N", 0.1771, 0.666, 0.6013], ["N", 0.3289, 0.0059, 0.6008], ["N", 0.169, 0.1669, 0.6004], ["N", 0.3191, 0.483, 0.5971], ["N", 0.5045, 0.8324, 0.6012], ["N", 0.5069, 0.3492, 0.6007], ["N", 0.6623, 0.6724, 0.6015], ["N", 0.8432, 0.0101, 0.6023], ["N", 0.6543, 0.157, 0.6002], ["N", 0.8389, 0.5001, 0.6003], ["N", 0.9899, 0.8231, 0.6007], ["N", 0.991, 0.3347, 0.6006], ["Ga", 0.1685, 0.666, 0.5578], ["Ga", 0.3336, 0.0011, 0.5578], ["Ga", 0.1664, 0.1665, 0.5576], ["Ga", 0.3316, 0.4979, 0.5559], ["Ga", 0.5015, 0.8335, 0.5582], ["Ga", 0.4984, 0.3355, 0.5567], ["Ga", 0.6659, 0.6682, 0.5584], ["Ga", 0.8346, 0.001, 0.5589], ["Ga", 0.6654, 0.1624, 0.5568], ["Ga", 0.8371, 0.503, 0.5567], ["Ga", 0.9983, 0.8326, 0.5578], ["Ga", 0.9987, 0.3335, 0.5579], ["N", 0.0, 0.5, 0.5435], ["N", 0.1667, 0.8333, 0.5435], ["N", 0.0, 0.0, 0.5435], ["N", 0.1667, 0.3333, 0.5435], ["N", 0.3333, 0.6667, 0.5435], ["N", 0.3333, 0.1667, 0.5435], ["N", 0.5, 0.5, 0.5435], ["N", 0.6667, 0.8333, 0.5435], ["N", 0.5, 0.0, 0.5435], ["N", 0.6667, 0.3333, 0.5435], ["N", 0.8333, 0.6667, 0.5435], ["N", 0.8333, 0.1667, 0.5435], ["Ga", 0.0, 0.5, 0.5007], ["Ga", 0.1667, 0.8333, 0.5007], ["Ga", 0.0, 0.0, 0.5007], ["Ga", 0.1667, 0.3333, 0.5007], ["Ga", 0.3333, 0.6667, 0.5007], ["Ga", 0.3333, 0.1667, 0.5007], ["Ga", 0.5, 0.5, 0.5007], ["Ga", 0.6667, 0.8333, 0.5007], ["Ga", 0.5, 0.0, 0.5007], ["Ga", 0.6667, 0.3333, 0.5007], ["Ga", 0.8333, 0.6667, 0.5007], ["Ga", 0.8333, 0.1667, 0.5007], ["N", 0.1667, 0.6667, 0.4867], ["N", 0.3333, 1.0, 0.4867], ["N", 0.1667, 0.1667, 0.4867], ["N", 0.3333, 0.5, 0.4867], ["N", 0.5, 0.8333, 0.4867], ["N", 0.5, 0.3333, 0.4867], ["N", 0.6667, 0.6667, 0.4867], ["N", 0.8333, 1.0, 0.4867], ["N", 0.6667, 0.1667, 0.4867], ["N", 0.8333, 0.5, 0.4867], ["N", 0.0, 0.8333, 0.4867], ["N", 1.0, 0.3333, 0.4867], ["Ga", 0.1667, 0.6667, 0.4438], ["Ga", 0.3333, 1.0, 0.4438], ["Ga", 0.1667, 0.1667, 0.4438], ["Ga", 0.3333, 0.5, 0.4438], ["Ga", 0.5, 0.8333, 0.4438], ["Ga", 0.5, 0.3333, 0.4438], ["Ga", 0.6667, 0.6667, 0.4438], ["Ga", 0.8333, 1.0, 0.4438], ["Ga", 0.6667, 0.1667, 0.4438], ["Ga", 0.8333, 0.5, 0.4438], ["Ga", 0.0, 0.8333, 0.4438], ["Ga", 1.0, 0.3333, 0.4438], ["N", 0.0, 0.5, 0.4298], ["N", 0.1667, 0.8333, 0.4298], ["N", 0.0, 0.0, 0.4298], ["N", 0.1667, 0.3333, 0.4298], ["N", 0.3333, 0.6667, 0.4298], ["N", 0.3333, 0.1667, 0.4298], ["N", 0.5, 0.5, 0.4298], ["N", 0.6667, 0.8333, 0.4298], ["N", 0.5, 0.0, 0.4298], ["N", 0.6667, 0.3333, 0.4298], ["N", 0.8333, 0.6667, 0.4298], ["N", 0.8333, 0.1667, 0.4298], ["Ga", 0.0, 0.5, 0.3869], ["Ga", 0.1667, 0.8333, 0.3869], ["Ga", 0.0, 0.0, 0.3869], ["Ga", 0.1667, 0.3333, 0.3869], ["Ga", 0.3333, 0.6667, 0.3869], ["Ga", 0.3333, 0.1667, 0.3869], ["Ga", 0.5, 0.5, 0.3869], ["Ga", 0.6667, 0.8333, 0.3869], ["Ga", 0.5, 0.0, 0.3869], ["Ga", 0.6667, 0.3333, 0.3869], ["Ga", 0.8333, 0.6667, 0.3869], ["Ga", 0.8333, 0.1667, 0.3869], ["N", 0.1667, 0.6667, 0.3729], ["N", 0.3333, 1.0, 0.3729], ["N", 0.1667, 0.1667, 0.3729], ["N", 0.3333, 0.5, 0.3729], ["N", 0.5, 0.8333, 0.3729], ["N", 0.5, 0.3333, 0.3729], ["N", 0.6667, 0.6667, 0.3729], ["N", 0.8333, 1.0, 0.3729], ["N", 0.6667, 0.1667, 0.3729], ["N", 0.8333, 0.5, 0.3729], ["N", 0.0, 0.8333, 0.3729], ["N", 1.0, 0.3333, 0.3729], ["H", 0.3333, 1.0, 0.3506], ["H", 0.1667, 0.1667, 0.3506], ["H", 0.3333, 0.5, 0.3506], ["H", 0.5, 0.8333, 0.3506], ["H", 0.6667, 0.6667, 0.3506], ["H", 0.6667, 0.1667, 0.3506], ["H", 0.8333, 0.5, 0.3506], ["H", 0.0, 0.8333, 0.3506], ["H", 1.0, 0.3333, 0.3506], ["Ga", 0.9897, 0.4888, 0.9984], ["Ga", 0.1776, 0.8276, 0.9991], ["Ga", 0.9994, 0.0035, 0.0006], ["Ga", 0.174, 0.3356, 0.0035], ["Ga", 0.3354, 0.664, 0.9994], ["Ga", 0.324, 0.1546, 0.9959], ["Ga", 0.5034, 0.4978, 0.0007], ["Ga", 0.6622, 0.8459, 0.0002], ["Ga", 0.5189, 0.0011, 0.0019], ["Ga", 0.6623, 0.3322, 1.0], ["Ga", 0.8405, 0.6724, 0.9984], ["Ga", 0.8167, 0.1489, 0.0007], ["N", 0.1623, 0.6543, 0.0129], ["N", 0.343, 0.9974, 0.0123], ["N", 0.1669, 0.1641, 0.0146], ["N", 0.3399, 0.5039, 0.0156], ["N", 0.493, 0.8259, 0.0165], ["N", 0.4922, 0.3259, 0.0132], ["N", 0.6703, 0.6744, 0.0114], ["N", 0.8344, 0.9964, 0.016], ["N", 0.6699, 0.1737, 0.0163], ["N", 0.8304, 0.5013, 0.0133], ["N", 0.0109, 0.8383, 0.0123], ["N", 0.9941, 0.3227, 0.012], ["Ga", 0.1664, 0.665, 0.0562], ["Ga", 0.3348, 0.0003, 0.056], ["Ga", 0.1674, 0.1657, 0.057], ["Ga", 0.3353, 0.5018, 0.0576], ["Ga", 0.4988, 0.8319, 0.0581], ["Ga", 0.4982, 0.3314, 0.0562], ["Ga", 0.6675, 0.6682, 0.0559], ["Ga", 0.8339, 0.9997, 0.058], ["Ga", 0.6672, 0.1681, 0.0581], ["Ga", 0.8329, 0.5001, 0.0563], ["Ga", 0.0018, 0.8341, 0.0561], ["Ga", 0.9986, 0.3318, 0.0563], ["N", 0.0, 0.5, 0.0709], ["N", 0.1667, 0.8333, 0.0709], ["N", 0.0, 0.0, 0.0709], ["N", 0.1667, 0.3333, 0.0709], ["N", 0.3333, 0.6667, 0.0709], ["N", 0.3333, 0.1667, 0.0709], ["N", 0.5, 0.5, 0.0709], ["N", 0.6667, 0.8333, 0.0709], ["N", 0.5, 0.0, 0.0709], ["N", 0.6667, 0.3333, 0.0709], ["N", 0.8333, 0.6667, 0.0709], ["N", 0.8333, 0.1667, 0.0709], ["Ga", 0.0, 0.5, 0.1137], ["Ga", 0.1667, 0.8333, 0.1137], ["Ga", 0.0, 0.0, 0.1137], ["Ga", 0.1667, 0.3333, 0.1137], ["Ga", 0.3333, 0.6667, 0.1137], ["Ga", 0.3333, 0.1667, 0.1137], ["Ga", 0.5, 0.5, 0.1137], ["Ga", 0.6667, 0.8333, 0.1137], ["Ga", 0.5, 0.0, 0.1137], ["Ga", 0.6667, 0.3333, 0.1137], ["Ga", 0.8333, 0.6667, 0.1137], ["Ga", 0.8333, 0.1667, 0.1137], ["N", 0.1667, 0.6667, 0.1278], ["N", 0.3333, 1.0, 0.1278], ["N", 0.1667, 0.1667, 0.1278], ["N", 0.3333, 0.5, 0.1278], ["N", 0.5, 0.8333, 0.1278], ["N", 0.5, 0.3333, 0.1278], ["N", 0.6667, 0.6667, 0.1278], ["N", 0.8333, 1.0, 0.1278], ["N", 0.6667, 0.1667, 0.1278], ["N", 0.8333, 0.5, 0.1278], ["N", 0.0, 0.8333, 0.1278], ["N", 1.0, 0.3333, 0.1278], ["Ga", 0.1667, 0.6667, 0.1706], ["Ga", 0.3333, 1.0, 0.1706], ["Ga", 0.1667, 0.1667, 0.1706], ["Ga", 0.3333, 0.5, 0.1706], ["Ga", 0.5, 0.8333, 0.1706], ["Ga", 0.5, 0.3333, 0.1706], ["Ga", 0.6667, 0.6667, 0.1706], ["Ga", 0.8333, 1.0, 0.1706], ["Ga", 0.6667, 0.1667, 0.1706], ["Ga", 0.8333, 0.5, 0.1706], ["Ga", 0.0, 0.8333, 0.1706], ["Ga", 1.0, 0.3333, 0.1706], ["N", 0.0, 0.5, 0.1846], ["N", 0.1667, 0.8333, 0.1846], ["N", 0.0, 0.0, 0.1846], ["N", 0.1667, 0.3333, 0.1846], ["N", 0.3333, 0.6667, 0.1846], ["N", 0.3333, 0.1667, 0.1846], ["N", 0.5, 0.5, 0.1846], ["N", 0.6667, 0.8333, 0.1846], ["N", 0.5, 0.0, 0.1846], ["N", 0.6667, 0.3333, 0.1846], ["N", 0.8333, 0.6667, 0.1846], ["N", 0.8333, 0.1667, 0.1846], ["Ga", 0.0, 0.5, 0.2275], ["Ga", 0.1667, 0.8333, 0.2275], ["Ga", 0.0, 0.0, 0.2275], ["Ga", 0.1667, 0.3333, 0.2275], ["Ga", 0.3333, 0.6667, 0.2275], ["Ga", 0.3333, 0.1667, 0.2275], ["Ga", 0.5, 0.5, 0.2275], ["Ga", 0.6667, 0.8333, 0.2275], ["Ga", 0.5, 0.0, 0.2275], ["Ga", 0.6667, 0.3333, 0.2275], ["Ga", 0.8333, 0.6667, 0.2275], ["Ga", 0.8333, 0.1667, 0.2275], ["N", 0.1667, 0.6667, 0.2415], ["N", 0.3333, 1.0, 0.2415], ["N", 0.1667, 0.1667, 0.2415], ["N", 0.3333, 0.5, 0.2415], ["N", 0.5, 0.8333, 0.2415], ["N", 0.5, 0.3333, 0.2415], ["N", 0.6667, 0.6667, 0.2415], ["N", 0.8333, 1.0, 0.2415], ["N", 0.6667, 0.1667, 0.2415], ["N", 0.8333, 0.5, 0.2415], ["N", 0.0, 0.8333, 0.2415], ["N", 1.0, 0.3333, 0.2415], ["H", 0.3333, 1.0, 0.2638], ["H", 0.1667, 0.1667, 0.2638], ["H", 0.3333, 0.5, 0.2638], ["H", 0.5, 0.8333, 0.2638], ["H", 0.6667, 0.6667, 0.2638], ["H", 0.6667, 0.1667, 0.2638], ["H", 0.8333, 0.5, 0.2638], ["H", 0.0, 0.8333, 0.2638], ["H", 1.0, 0.3333, 0.2638], ["O", 0.0266, 0.5362, 0.8872], ["O", 0.5215, 0.4959, 0.959], ["Y", 0.7065, 0.6182, 0.9253], ["Nb", 0.7431, 0.5839, 0.7325], ["Y", 0.5917, 0.6887, 0.6847], ["Y", 0.1372, 0.9345, 0.7425], ["O", 0.6028, 0.3375, 0.7613], ["N", 0.1941, 0.7995, 0.7106], ["Y", 0.7688, 0.8599, 0.8595], ["Y", 0.8081, 0.9387, 0.7568], ["Y", 0.9696, 0.6823, 0.681], ["O", 0.5501, 0.7052, 0.8412], ["N", 0.2758, 0.1126, 0.9554], ["O", 0.6905, 0.003, 0.8441], ["N", 0.4122, 0.5755, 0.6513], ["O", 0.1341, 0.808, 0.7809], ["O", 0.0664, 0.2971, 0.8053], ["O", 0.1023, 0.2896, 0.654], ["N", 0.9955, 0.0765, 0.8546], ["Y", 0.4047, 0.2873, 0.7428], ["Y", 0.5485, 0.8738, 0.8084], ["N", 0.1897, 0.9767, 0.8332], ["N", 0.0213, 0.0186, 0.7702], ["Nb", 0.309, 0.956, 0.801], ["Y", 0.4118, 0.6991, 0.8744], ["Y", 0.9679, 0.3395, 0.6853], ["O", 0.2442, 0.1283, 0.7125], ["N", 0.654, 0.9922, 0.9704], ["O", 0.4123, 0.8944, 0.7748], ["O", 0.9326, 0.2022, 0.9188], ["N", 0.4899, 0.5711, 0.9043], ["N", 0.3259, 0.1031, 0.7782], ["Y", 0.4325, 0.4091, 0.8657], ["Y", 0.2917, 0.7332, 0.6735], ["Y", 0.6328, 0.0257, 0.6828], ["O", 0.4911, 0.0613, 0.8226], ["O", 0.3359, 0.7809, 0.8366], ["N", 0.8488, 0.1109, 0.7159], ["Y", 0.912, 0.9846, 0.6854], ["Nb", 0.1433, 0.0512, 0.8698], ["O", 0.193, 0.8052, 0.9582], ["O", 0.9712, 0.0164, 0.9593], ["O", 0.2914, 0.7755, 0.9008], ["O", 0.1505, 0.8087, 0.6521], ["N", 0.8229, 0.4984, 0.7103], ["Y", 0.6321, 0.3712, 0.6798], ["Y", 0.1312, 0.2082, 0.9344], ["O", 0.5716, 0.3124, 0.8574], ["O", 0.7821, 0.6708, 0.8429], ["Y", 0.1669, 0.1608, 0.8022], ["N", 0.0852, 0.8891, 0.8927], ["O", 0.768, 0.8529, 0.8034], ["O", 0.1711, 0.4084, 0.7094], ["Y", 0.2785, 0.0173, 0.6743], ["Y", 0.153, 0.7597, 0.8621], ["O", 0.9173, 0.3695, 0.7494], ["Y", 0.0642, 0.8883, 0.9409], ["N", 0.4381, 0.9517, 0.657], ["O", 0.9641, 0.4608, 0.9581], ["N", 0.2713, 0.2243, 0.8934], ["Y", 0.4618, 0.2532, 0.9307], ["Y", 0.1366, 0.6082, 0.9307], ["Y", 0.2934, 0.3633, 0.6781], ["O", 0.7317, 0.4589, 0.9055], ["Y", 0.5588, 0.2781, 0.8086], ["O", 0.7236, 0.0637, 0.7791], ["O", 0.5854, 0.9056, 0.9009], ["O", 0.4762, 0.6748, 0.7807], ["Y", 0.3218, 0.724, 0.7456], ["Y", 0.4421, 0.9123, 0.9337], ["Y", 0.6281, 0.6234, 0.8043], ["O", 0.2393, 0.3655, 0.9651], ["O", 0.2642, 0.4736, 0.8546], ["O", 0.1704, 0.5469, 0.7719], ["Y", 0.7083, 0.2155, 0.7472], ["N", 0.7888, 0.3521, 0.812], ["N", 0.7165, 0.8876, 0.6597], ["O", 0.871, 0.7003, 0.9585], ["O", 0.0679, 0.9981, 0.6548], ["O", 0.7928, 0.2087, 0.655], ["O", 0.3882, 0.2371, 0.655], ["O", 0.445, 0.4102, 0.817], ["Y", 0.9568, 0.5295, 0.7838], ["O", 0.4688, 0.7748, 0.706], ["N", 0.5465, 0.4757, 0.7097], ["O", 0.2746, 0.3406, 0.769], ["Y", 0.7787, 0.9862, 0.9299], ["O", 0.8206, 0.2723, 0.8716], ["Y", 0.0727, 0.3085, 0.7512], ["Y", 0.2883, 0.5028, 0.8048], ["Y", 0.7966, 0.3249, 0.9266], ["O", 0.8007, 0.8282, 0.9075], ["O", 0.0313, 0.5299, 0.6581], ["Y", 0.9551, 0.8071, 0.8079], ["Y", 0.0553, 0.3448, 0.8776], ["O", 0.546, 0.1274, 0.914], ["O", 0.0009, 0.6392, 0.8286], ["O", 0.7685, 0.5897, 0.654], ["O", 0.1992, 0.4506, 0.9162], ["O", 0.645, 0.3057, 0.9603], ["N", 0.83, 0.7751, 0.7135], ["Nb", 0.3768, 0.5283, 0.9389], ["Y", 0.8181, 0.4749, 0.8564], ["N", 0.8123, 0.6361, 0.7733], ["Y", 0.5978, 0.1105, 0.8679], ["Y", 0.8459, 0.1854, 0.8181], ["N", 0.37, 0.6804, 0.9565], ["O", 0.5867, 0.1834, 0.7051]]}, "structure_after_r2scan": {"lattice_angstrom": [[9.567, 5.524, 0.0], [-9.567, 5.524, 0.0], [0.0, 0.0, 45.665]], "sites_fractional": [["Ga", 0.0073, 0.5055, 0.6169], ["Ga", 0.163, 0.8298, 0.6129], ["Ga", 0.0095, 0.999, 0.6164], ["Ga", 0.1524, 0.3245, 0.6136], ["Ga", 0.3481, 0.6535, 0.6139], ["Ga", 0.3421, 0.182, 0.6143], ["Ga", 0.4901, 0.5129, 0.6161], ["Ga", 0.6774, 0.8462, 0.6191], ["Ga", 0.4841, 0.9875, 0.6173], ["Ga", 0.6688, 0.3325, 0.6056], ["Ga", 0.819, 0.6554, 0.6152], ["Ga", 0.8265, 0.17, 0.6158], ["N", 0.1776, 0.6661, 0.6016], ["N", 0.3282, 0.0054, 0.6008], ["N", 0.1694, 0.167, 0.6004], ["N", 0.3201, 0.4835, 0.5971], ["N", 0.5044, 0.8319, 0.6013], ["N", 0.5073, 0.3485, 0.6005], ["N", 0.6628, 0.672, 0.6014], ["N", 0.8438, 0.01, 0.6021], ["N", 0.6543, 0.1573, 0.5999], ["N", 0.8392, 0.5001, 0.6001], ["N", 0.9906, 0.8239, 0.6009], ["N", 0.9922, 0.3351, 0.6006], ["Ga", 0.1689, 0.6659, 0.5583], ["Ga", 0.3333, 0.0011, 0.5581], ["Ga", 0.1665, 0.1665, 0.5578], ["Ga", 0.3315, 0.498, 0.5561], ["Ga", 0.5014, 0.8332, 0.5585], ["Ga", 0.4987, 0.3358, 0.557], ["Ga", 0.6659, 0.6683, 0.5586], ["Ga", 0.8348, 0.0009, 0.559], ["Ga", 0.6651, 0.1625, 0.557], ["Ga", 0.8371, 0.5028, 0.5569], ["Ga", 0.9982, 0.8326, 0.5581], ["Ga", 0.999, 0.3339, 0.558], ["N", 0.0, 0.5, 0.5435], ["N", 0.1667, 0.8333, 0.5435], ["N", 0.0, 0.0, 0.5435], ["N", 0.1667, 0.3333, 0.5435], ["N", 0.3333, 0.6667, 0.5435], ["N", 0.3333, 0.1667, 0.5435], ["N", 0.5, 0.5, 0.5435], ["N", 0.6667, 0.8333, 0.5435], ["N", 0.5, 0.0, 0.5435], ["N", 0.6667, 0.3333, 0.5435], ["N", 0.8333, 0.6667, 0.5435], ["N", 0.8333, 0.1667, 0.5435], ["Ga", 0.0, 0.5, 0.5007], ["Ga", 0.1667, 0.8333, 0.5007], ["Ga", 0.0, 0.0, 0.5007], ["Ga", 0.1667, 0.3333, 0.5007], ["Ga", 0.3333, 0.6667, 0.5007], ["Ga", 0.3333, 0.1667, 0.5007], ["Ga", 0.5, 0.5, 0.5007], ["Ga", 0.6667, 0.8333, 0.5007], ["Ga", 0.5, 0.0, 0.5007], ["Ga", 0.6667, 0.3333, 0.5007], ["Ga", 0.8333, 0.6667, 0.5007], ["Ga", 0.8333, 0.1667, 0.5007], ["N", 0.1667, 0.6667, 0.4867], ["N", 0.3333, 1.0, 0.4867], ["N", 0.1667, 0.1667, 0.4867], ["N", 0.3333, 0.5, 0.4867], ["N", 0.5, 0.8333, 0.4867], ["N", 0.5, 0.3333, 0.4867], ["N", 0.6667, 0.6667, 0.4867], ["N", 0.8333, 1.0, 0.4867], ["N", 0.6667, 0.1667, 0.4867], ["N", 0.8333, 0.5, 0.4867], ["N", 0.0, 0.8333, 0.4867], ["N", 1.0, 0.3333, 0.4867], ["Ga", 0.1667, 0.6667, 0.4438], ["Ga", 0.3333, 1.0, 0.4438], ["Ga", 0.1667, 0.1667, 0.4438], ["Ga", 0.3333, 0.5, 0.4438], ["Ga", 0.5, 0.8333, 0.4438], ["Ga", 0.5, 0.3333, 0.4438], ["Ga", 0.6667, 0.6667, 0.4438], ["Ga", 0.8333, 1.0, 0.4438], ["Ga", 0.6667, 0.1667, 0.4438], ["Ga", 0.8333, 0.5, 0.4438], ["Ga", 0.0, 0.8333, 0.4438], ["Ga", 1.0, 0.3333, 0.4438], ["N", 0.0, 0.5, 0.4298], ["N", 0.1667, 0.8333, 0.4298], ["N", 0.0, 0.0, 0.4298], ["N", 0.1667, 0.3333, 0.4298], ["N", 0.3333, 0.6667, 0.4298], ["N", 0.3333, 0.1667, 0.4298], ["N", 0.5, 0.5, 0.4298], ["N", 0.6667, 0.8333, 0.4298], ["N", 0.5, 0.0, 0.4298], ["N", 0.6667, 0.3333, 0.4298], ["N", 0.8333, 0.6667, 0.4298], ["N", 0.8333, 0.1667, 0.4298], ["Ga", 0.0, 0.5, 0.3869], ["Ga", 0.1667, 0.8333, 0.3869], ["Ga", 0.0, 0.0, 0.3869], ["Ga", 0.1667, 0.3333, 0.3869], ["Ga", 0.3333, 0.6667, 0.3869], ["Ga", 0.3333, 0.1667, 0.3869], ["Ga", 0.5, 0.5, 0.3869], ["Ga", 0.6667, 0.8333, 0.3869], ["Ga", 0.5, 0.0, 0.3869], ["Ga", 0.6667, 0.3333, 0.3869], ["Ga", 0.8333, 0.6667, 0.3869], ["Ga", 0.8333, 0.1667, 0.3869], ["N", 0.1667, 0.6667, 0.3729], ["N", 0.3333, 1.0, 0.3729], ["N", 0.1667, 0.1667, 0.3729], ["N", 0.3333, 0.5, 0.3729], ["N", 0.5, 0.8333, 0.3729], ["N", 0.5, 0.3333, 0.3729], ["N", 0.6667, 0.6667, 0.3729], ["N", 0.8333, 1.0, 0.3729], ["N", 0.6667, 0.1667, 0.3729], ["N", 0.8333, 0.5, 0.3729], ["N", 0.0, 0.8333, 0.3729], ["N", 1.0, 0.3333, 0.3729], ["H", 0.3333, 1.0, 0.3506], ["H", 0.1667, 0.1667, 0.3506], ["H", 0.3333, 0.5, 0.3506], ["H", 0.5, 0.8333, 0.3506], ["H", 0.6667, 0.6667, 0.3506], ["H", 0.6667, 0.1667, 0.3506], ["H", 0.8333, 0.5, 0.3506], ["H", 0.0, 0.8333, 0.3506], ["H", 1.0, 0.3333, 0.3506], ["Ga", 0.9901, 0.4908, 0.9982], ["Ga", 0.1766, 0.8291, 0.9992], ["Ga", 0.9989, 0.0063, 0.0005], ["Ga", 0.1743, 0.3375, 0.003], ["Ga", 0.3366, 0.6669, 0.9992], ["Ga", 0.324, 0.1564, 0.9955], ["Ga", 0.5034, 0.4995, 0.0005], ["Ga", 0.6623, 0.8479, 0.0002], ["Ga", 0.5191, 0.0029, 0.0019], ["Ga", 0.663, 0.3343, 0.9997], ["Ga", 0.8401, 0.6745, 0.9983], ["Ga", 0.8162, 0.1505, 0.0002], ["N", 0.1629, 0.6563, 0.0129], ["N", 0.3427, 0.9987, 0.0122], ["N", 0.1671, 0.1663, 0.0145], ["N", 0.3405, 0.5057, 0.0153], ["N", 0.4938, 0.8282, 0.0166], ["N", 0.4931, 0.3281, 0.0131], ["N", 0.6702, 0.6757, 0.0116], ["N", 0.834, 0.9985, 0.016], ["N", 0.6702, 0.1757, 0.0163], ["N", 0.8312, 0.5035, 0.0132], ["N", 0.0107, 0.8408, 0.0124], ["N", 0.9945, 0.3245, 0.0119], ["Ga", 0.1663, 0.6649, 0.0561], ["Ga", 0.335, 0.0006, 0.0558], ["Ga", 0.1674, 0.1661, 0.0568], ["Ga", 0.3352, 0.502, 0.0574], ["Ga", 0.4988, 0.8321, 0.0581], ["Ga", 0.4982, 0.3316, 0.056], ["Ga", 0.6675, 0.6685, 0.0558], ["Ga", 0.8338, 0.9999, 0.0579], ["Ga", 0.6672, 0.1683, 0.058], ["Ga", 0.8329, 0.5004, 0.0561], ["Ga", 0.0018, 0.8345, 0.056], ["Ga", 0.9985, 0.3319, 0.056], ["N", 0.0, 0.5, 0.0709], ["N", 0.1667, 0.8333, 0.0709], ["N", 0.0, 0.0, 0.0709], ["N", 0.1667, 0.3333, 0.0709], ["N", 0.3333, 0.6667, 0.0709], ["N", 0.3333, 0.1667, 0.0709], ["N", 0.5, 0.5, 0.0709], ["N", 0.6667, 0.8333, 0.0709], ["N", 0.5, 0.0, 0.0709], ["N", 0.6667, 0.3333, 0.0709], ["N", 0.8333, 0.6667, 0.0709], ["N", 0.8333, 0.1667, 0.0709], ["Ga", 0.0, 0.5, 0.1137], ["Ga", 0.1667, 0.8333, 0.1137], ["Ga", 0.0, 0.0, 0.1137], ["Ga", 0.1667, 0.3333, 0.1137], ["Ga", 0.3333, 0.6667, 0.1137], ["Ga", 0.3333, 0.1667, 0.1137], ["Ga", 0.5, 0.5, 0.1137], ["Ga", 0.6667, 0.8333, 0.1137], ["Ga", 0.5, 0.0, 0.1137], ["Ga", 0.6667, 0.3333, 0.1137], ["Ga", 0.8333, 0.6667, 0.1137], ["Ga", 0.8333, 0.1667, 0.1137], ["N", 0.1667, 0.6667, 0.1278], ["N", 0.3333, 1.0, 0.1278], ["N", 0.1667, 0.1667, 0.1278], ["N", 0.3333, 0.5, 0.1278], ["N", 0.5, 0.8333, 0.1278], ["N", 0.5, 0.3333, 0.1278], ["N", 0.6667, 0.6667, 0.1278], ["N", 0.8333, 1.0, 0.1278], ["N", 0.6667, 0.1667, 0.1278], ["N", 0.8333, 0.5, 0.1278], ["N", 0.0, 0.8333, 0.1278], ["N", 1.0, 0.3333, 0.1278], ["Ga", 0.1667, 0.6667, 0.1706], ["Ga", 0.3333, 1.0, 0.1706], ["Ga", 0.1667, 0.1667, 0.1706], ["Ga", 0.3333, 0.5, 0.1706], ["Ga", 0.5, 0.8333, 0.1706], ["Ga", 0.5, 0.3333, 0.1706], ["Ga", 0.6667, 0.6667, 0.1706], ["Ga", 0.8333, 1.0, 0.1706], ["Ga", 0.6667, 0.1667, 0.1706], ["Ga", 0.8333, 0.5, 0.1706], ["Ga", 0.0, 0.8333, 0.1706], ["Ga", 1.0, 0.3333, 0.1706], ["N", 0.0, 0.5, 0.1846], ["N", 0.1667, 0.8333, 0.1846], ["N", 0.0, 0.0, 0.1846], ["N", 0.1667, 0.3333, 0.1846], ["N", 0.3333, 0.6667, 0.1846], ["N", 0.3333, 0.1667, 0.1846], ["N", 0.5, 0.5, 0.1846], ["N", 0.6667, 0.8333, 0.1846], ["N", 0.5, 0.0, 0.1846], ["N", 0.6667, 0.3333, 0.1846], ["N", 0.8333, 0.6667, 0.1846], ["N", 0.8333, 0.1667, 0.1846], ["Ga", 0.0, 0.5, 0.2275], ["Ga", 0.1667, 0.8333, 0.2275], ["Ga", 0.0, 0.0, 0.2275], ["Ga", 0.1667, 0.3333, 0.2275], ["Ga", 0.3333, 0.6667, 0.2275], ["Ga", 0.3333, 0.1667, 0.2275], ["Ga", 0.5, 0.5, 0.2275], ["Ga", 0.6667, 0.8333, 0.2275], ["Ga", 0.5, 0.0, 0.2275], ["Ga", 0.6667, 0.3333, 0.2275], ["Ga", 0.8333, 0.6667, 0.2275], ["Ga", 0.8333, 0.1667, 0.2275], ["N", 0.1667, 0.6667, 0.2415], ["N", 0.3333, 1.0, 0.2415], ["N", 0.1667, 0.1667, 0.2415], ["N", 0.3333, 0.5, 0.2415], ["N", 0.5, 0.8333, 0.2415], ["N", 0.5, 0.3333, 0.2415], ["N", 0.6667, 0.6667, 0.2415], ["N", 0.8333, 1.0, 0.2415], ["N", 0.6667, 0.1667, 0.2415], ["N", 0.8333, 0.5, 0.2415], ["N", 0.0, 0.8333, 0.2415], ["N", 1.0, 0.3333, 0.2415], ["H", 0.3333, 1.0, 0.2638], ["H", 0.1667, 0.1667, 0.2638], ["H", 0.3333, 0.5, 0.2638], ["H", 0.5, 0.8333, 0.2638], ["H", 0.6667, 0.6667, 0.2638], ["H", 0.6667, 0.1667, 0.2638], ["H", 0.8333, 0.5, 0.2638], ["H", 0.0, 0.8333, 0.2638], ["H", 1.0, 0.3333, 0.2638], ["O", 0.0276, 0.546, 0.888], ["O", 0.5207, 0.5, 0.9589], ["Y", 0.7065, 0.6292, 0.9251], ["Nb", 0.738, 0.5837, 0.7337], ["Y", 0.5901, 0.6906, 0.6853], ["Y", 0.1478, 0.9474, 0.7438], ["O", 0.6074, 0.3528, 0.7608], ["N", 0.198, 0.8112, 0.7106], ["Y", 0.7739, 0.8743, 0.8592], ["Y", 0.8113, 0.9471, 0.7574], ["Y", 0.966, 0.6832, 0.6821], ["O", 0.5528, 0.7193, 0.8413], ["N", 0.2787, 0.1186, 0.9551], ["O", 0.6964, 0.0182, 0.844], ["N", 0.4153, 0.5737, 0.6508], ["O", 0.1392, 0.8182, 0.7816], ["O", 0.0695, 0.3096, 0.8059], ["O", 0.1081, 0.2934, 0.6536], ["N", 0.0018, 0.0889, 0.8539], ["Y", 0.4045, 0.2976, 0.7439], ["Y", 0.5522, 0.8868, 0.8087], ["N", 0.195, 0.9892, 0.8335], ["N", 0.0237, 0.0224, 0.7707], ["Nb", 0.3134, 0.9681, 0.8018], ["Y", 0.4152, 0.7106, 0.8747], ["Y", 0.9706, 0.3345, 0.6837], ["O", 0.2509, 0.1392, 0.7124], ["N", 0.6534, 0.9952, 0.9704], ["O", 0.4174, 0.9078, 0.7746], ["O", 0.9345, 0.2106, 0.9186], ["N", 0.4889, 0.5784, 0.9047], ["N", 0.3294, 0.1143, 0.7787], ["Y", 0.4351, 0.4193, 0.8657], ["Y", 0.2893, 0.7367, 0.6744], ["Y", 0.6337, 0.0282, 0.6831], ["O", 0.4985, 0.0764, 0.822], ["O", 0.3412, 0.7991, 0.8373], ["N", 0.8518, 0.1185, 0.715], ["Y", 0.909, 0.9827, 0.6861], ["Nb", 0.1476, 0.0624, 0.8696], ["O", 0.1897, 0.809, 0.9585], ["O", 0.9724, 0.0239, 0.9594], ["O", 0.2932, 0.7856, 0.9012], ["O", 0.1483, 0.8092, 0.6525], ["N", 0.8196, 0.5021, 0.7113], ["Y", 0.6319, 0.3756, 0.6802], ["Y", 0.1319, 0.2142, 0.9336], ["O", 0.5727, 0.3223, 0.8573], ["O", 0.7813, 0.6805, 0.8429], ["Y", 0.165, 0.1685, 0.8029], ["N", 0.0873, 0.9011, 0.8928], ["O", 0.7706, 0.8651, 0.8038], ["O", 0.172, 0.4138, 0.7087], ["Y", 0.2772, 0.0186, 0.6747], ["Y", 0.1559, 0.7714, 0.8629], ["O", 0.9161, 0.3749, 0.7528], ["Y", 0.0651, 0.8954, 0.9409], ["N", 0.438, 0.9527, 0.657], ["O", 0.9664, 0.4665, 0.958], ["N", 0.2758, 0.234, 0.8933], ["Y", 0.4654, 0.2626, 0.9306], ["Y", 0.1397, 0.6162, 0.931], ["Y", 0.2955, 0.3624, 0.6791], ["O", 0.7314, 0.4703, 0.9054], ["Y", 0.5626, 0.2922, 0.8087], ["O", 0.7279, 0.0744, 0.7786], ["O", 0.5863, 0.9149, 0.9008], ["O", 0.4787, 0.6866, 0.7805], ["Y", 0.3301, 0.7345, 0.7466], ["Y", 0.4453, 0.923, 0.9334], ["Y", 0.631, 0.6358, 0.8048], ["O", 0.2384, 0.3689, 0.9647], ["O", 0.2672, 0.4861, 0.8548], ["O", 0.175, 0.5573, 0.7717], ["Y", 0.7097, 0.2246, 0.7469], ["N", 0.7915, 0.366, 0.8129], ["N", 0.7172, 0.8883, 0.6596], ["O", 0.8686, 0.7083, 0.9587], ["O", 0.0659, 0.9996, 0.6554], ["O", 0.7926, 0.2063, 0.654], ["O", 0.389, 0.2377, 0.6546], ["O", 0.4476, 0.4226, 0.817], ["Y", 0.9611, 0.543, 0.7848], ["O", 0.469, 0.779, 0.7059], ["N", 0.5432, 0.4781, 0.7094], ["O", 0.2738, 0.3495, 0.7697], ["Y", 0.7802, 0.9957, 0.9298], ["O", 0.8214, 0.2856, 0.8727], ["Y", 0.077, 0.3245, 0.7514], ["Y", 0.291, 0.511, 0.8051], ["Y", 0.7997, 0.3361, 0.9255], ["O", 0.8007, 0.8384, 0.9073], ["O", 0.0271, 0.5288, 0.6581], ["Y", 0.9567, 0.8172, 0.808], ["Y", 0.0577, 0.3559, 0.8773], ["O", 0.5509, 0.1383, 0.9139], ["O", 0.0033, 0.6519, 0.8294], ["O", 0.7692, 0.5881, 0.6535], ["O", 0.2, 0.4587, 0.916], ["O", 0.6481, 0.3112, 0.9601], ["N", 0.8218, 0.7732, 0.7134], ["Nb", 0.3767, 0.5342, 0.9389], ["Y", 0.8197, 0.488, 0.8569], ["N", 0.8135, 0.6464, 0.7738], ["Y", 0.6006, 0.1237, 0.8676], ["Y", 0.8474, 0.1998, 0.8173], ["N", 0.3706, 0.6871, 0.9566], ["O", 0.5938, 0.1894, 0.7044]]}, "definitions": "The barrier for holes is the channel's valence edge less the insulator's, and that for electrons is the insulator's conduction edge less the channel's. By our own rule, the glass's valence edge passes over one filled level for every 20 anions, which in oxides usually puts it 0.2 to 0.7 eV under the highest, and with nitrogen can put it further. Its conduction edge passes over up to as many empty levels that are spread over fewer than ten atoms.", "run_times": ["r²SCAN and HSE06 on the channel's crystal (4 atoms): 11 s on 16 vCPUs (Intel Xeon).", "melt, quench and vibrations of the glass with PET-MAD, 6 runs (98 atoms): 1,819 to 2,368 s each on 4 vCPUs (AMD EPYC).", "r²SCAN relaxation of the glass in the DFT code, 6 runs (98 atoms): 148 to 951 s each on 16 vCPUs (Intel Xeon).", "levels of the glass in the DFT code, once with HSE06 and twice with dielectric-dependent PBE0, 6 runs (98 atoms): 269 to 568 s each on 16 vCPUs (Intel Xeon).", "melt and quench of the insulator on the channel with PET-MAD, 10 runs (276 atoms): 1,050 to 1,590 s each on 16 vCPUs (AMD EPYC).", "r²SCAN relaxation of the stack in the DFT code, 10 runs (366 atoms): 357 to 1,504 s each on 16 vCPUs (AMD EPYC, Intel Xeon)."]}